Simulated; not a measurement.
{"formula": "MoSBr", "space_group": "F-43m", "property": "Bader charges", "method": {"name": "r²SCAN, with Bader's analysis of the density", "program": "our DFT code", "known_error": "In our tests on over 100 crystals, our DFT code's and VASP's mean charges of an element differed by 0.01 e in the median, and by about 0.3 e at most, in perchlorates, where our DFT code's match a calculation with all the electrons."}, "notes": ["A Bader charge is not an oxidation state: in a salt it's usually smaller, and in an alloy it also counts how the atoms share the space.", "Our own script averages the atoms' charges, and gives any maximum of the density on a bond between two like atoms of a non-metal or metalloid to those atoms."], "values": {"mean_charges_e": {"Mo": 1.21, "S": -0.69, "Br": -0.52}, "mean_basin_volumes_Å3": {"Mo": 13.4, "S": 22.3, "Br": 27.2}}, "structure": {"cell": {"a": 10.027}, "sites": [["Mo", "16e", 0.0976, 0.0976, 0.0976], ["S", "16e", 0.8689, 0.8689, 0.8689], ["Br", "16e", 0.3718, 0.3718, 0.3718]], "relaxed_in": "r²SCAN", "starting_structure": "a calculated one from the Materials Project"}, "ground_state": {"method": "r²SCAN", "program": "our DFT code", "energy_above_hull_meV_per_atom": 0, "magnetic_order": "none"}, "notes_on_the_results": {"notes": ["The remaining notes are on the crystal's structure and ground state.", "At its size, the gap in r²SCAN is typically 20 to 40% too narrow, by our tests, and can be under half the real one."]}, "run_times": {"this_property": ["Our DFT code, r²SCAN single point with Bader charges (12 atoms, 6×6×6 k-mesh): 17 s on 4 vCPUs (AMD EPYC)."]}}